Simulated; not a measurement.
{"formula": "Si", "space_group": "Fd-3m", "property": "electronic permittivity and Born charges", "method": {"name": "HSE06 perturbation theory, with the ions held, on the structure from r²SCAN", "program": "dft", "known_error": "In our tests of HSE06 on 19 crystals without moments, the electronic permittivity was typically 2% from the measured one, and at worst 35% too low."}, "notes": ["The indices and the reflectance, at normal incidence, hold well below the gap and above the vibrations, and the polarisability is by Clausius and Mossotti's relation.", "Tensors have x along a and y in the plane of a and b, and a Born tensor is that of the atom at its site's listed position, with a row for each direction of the field. An element's sites are numbered in the structure's order.", "The structure's stability wasn't tested in HSE06.", "The remaining notes are on the crystal's structure and ground state.", "A crystal with this formula and space group has been made, but this one began from another, predicted structure, and needn't have the same arrangement of atoms.", "The gap in r²SCAN is typically 20 to 30% too narrow, by our tests."], "caution": "Some of these results are doubtful; see the notes after them.", "values": {"electronic_permittivity": 8.8, "refractive_index": 2.97, "principal_refractive_indices": [2.967, 2.967, 2.967], "birefringence": 0.0, "reflectance_below_the_gap": 0.246, "electronic_polarisability_Å3_per_formula_unit": 4.01, "electronic_permittivity_tensor": [[8.8, 0, 0], [0, 8.8, 0], [0, 0, 8.8]], "born_charges_e": [{"site": "Si1", "mean": -0.03}, {"site": "Si2", "mean": -0.05, "tensor": [[-0.05, -0.01, -0.01], [-0.01, -0.05, -0.01], [-0.01, -0.01, -0.05]]}, {"site": "Si3", "mean": 0.02, "tensor": [[0.06, -0.09, 0.01], [-0.09, 0.06, 0.01], [-0.03, -0.03, -0.06]]}]}, "measured": ["Measured on Si (cubic, Fd-3m): electronic permittivity 11.7.", "Measured on Si (phase not stated): electronic permittivity 12 (n-type, from image-force lowering at Au contacts; same value as infrared optical (3-15 um), Schottky barrier photoelectric threshold).", "Measured on Si (diamond, Fd-3m): electronic permittivity 11.9 (298 K).", "Measured on Si (diamond, Fd-3m): refractive index 3.4 (300 K).", "Measured on Si (diamond, Fd-3m): refractive index 3.44 (at 2500 nm)."], "structure": {"origin_choice": 2, "cell": {"a": 14.684}, "sites": [["Si", "8a", 0.125, 0.125, 0.125], ["Si", "32e", 0.217, 0.217, 0.217], ["Si", "96g", 0.0675, 0.0675, 0.3705]], "relaxed_in": "r²SCAN", "starting_structure": "a calculated one from the Open Quantum Materials Database"}, "ground_state": {"method": "r²SCAN", "program": "dft", "energy_above_hull_meV_per_atom": 82, "magnetic_order": "none"}, "notes_on_the_results": {"notes": ["Those differ slightly, which adds to the error of any difference between the runs, and can by itself fail a check.", "The field's first k-mesh was too coarse, so HSE06's response is from a finer one.", "The remaining notes are on the crystal's structure and ground state.", "Another structure of this formula, a measured one (COD 4104917) in space group Fd-3m too but with its atoms arranged differently, lies 82 meV per atom below the crystal."]}, "run_times": {"this_property": ["HSE06 single point (34 atoms, 2×2×2 k-mesh): 15 s on 16 vCPUs (AMD EPYC).", "HSE06 DFPT permittivity and Born charges with their ground state (34 atoms, 2×2×2 k-mesh): 4.7 min on 32 vCPUs (AMD EPYC).", "r²SCAN DFPT permittivity and Born charges with their ground state (34 atoms, 2×2×2 k-mesh): 34 s on 16 vCPUs (AMD EPYC).", "r²SCAN DFPT permittivity and Born charges with their ground state (34 atoms, 3×3×3 k-mesh, further k-points of its own for the field's response): 31 s on 16 vCPUs (AMD EPYC).", "HSE06 DFPT permittivity and Born charges with their ground state (34 atoms, 3×3×3 k-mesh, further k-points of its own for the field's response): 99 s on 32 vCPUs (AMD EPYC).", "Together these used 3.7 vCPU-hours."]}}